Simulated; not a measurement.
{"formula": "Zr2CrPd9", "space_group": "P4/mmm", "property": "magnetic ground state among collinear orders", "method": {"name": "r²SCAN", "program": "dft", "known_error": "On metals of V to Ni other than oxides and halides in our tests, it told rightly whether a magnet has a net moment or is an antiferromagnet in 82 of 96, made strong magnets' net moments 14% too large on average, and gave moments to 13 of 22 that have no magnetic order. Its competing phases and elements may have used any of our builds. Put on one zero, their energies agreed within 0.13 meV per atom in nine of ten, but about one magnetic run in fifty ended in another state."}, "notes": ["The moments are spins alone, and a site's is that within a sphere whose radius is about 0.4 of its atom's shortest bond.", "Plain r²SCAN's moments in the antiferromagnetic metals that we tested were about right where the measured ones are large, but 1 to 2 μB too high where those are about 2 μB or less. Plain r²SCAN also gives moments, small or large, to many metals that have no magnetic order."], "caution": "Some of these results are doubtful; see the notes after them.", "values": {"magnetic_order": "antiferromagnetic", "kind_of_order_is_decided_in_this_method": true, "net_moment_μB_per_formula_unit": 0.0, "site_moments_μB": {"Cr": [3.55, -3.55]}, "list_of_orders": [{"order": "the ground state's order (spins opposed in 3/4 of the Cr–Cr pairs at 3.98 Å and none at 11.86 Å)", "energy_meV_per_magnetic_atom": -12.8}, {"order": "spins opposed in all of the Cr–Cr pairs at 3.98 Å and all at 11.86 Å", "energy_meV_per_magnetic_atom": -6.6}, {"order": "parallel spins", "energy_meV_per_magnetic_atom": 0}, {"order": "spins opposed in all of the Cr–Cr pairs at 3.98 Å and none at 11.86 Å", "energy_meV_per_magnetic_atom": 3.4}]}, "structure": {"cell": {"a": 3.977, "c": 11.87}, "sites": [["Zr", "2g", 0, 0, 0.3273], ["Cr", "1a", 0, 0, 0], ["Pd", "1c", 0.5, 0.5, 0], ["Pd", "2e", 0, 0.5, 0.5], ["Pd", "2h", 0.5, 0.5, 0.3331], ["Pd", "4i", 0, 0.5, 0.165]], "relaxed_in": "r²SCAN", "starting_structure": "a calculated one from the Alexandria database"}, "ground_state": {"method": "r²SCAN", "program": "dft", "energy_above_hull_meV_per_atom": 0}, "notes_on_the_results": {"notes": ["By their coarse meshes of k-points, the list's energies can be several meV off.", "Spins are opposed in 3/4 of the Cr–Cr pairs at 3.98 Å and in half at 5.62 Å. The spins form (210) layers 1.8 Å apart, two up and two down.", "This is the lowest state found from seven collinear starts. The list's distances and energies, per Cr, are from rougher runs with fewer k-points, on the structure relaxed from parallel spins. With the two compared states relaxed and with the full k-points, this state lies 13.9 meV per Cr below parallel spins. The list leaves out further states, from +3.6 up.", "By our own fit to the orders' energies, the couplings compete. So a non-collinear order, which this search leaves out, is likely to be lower.", "In its magnetic order, a distortion shifts atoms by up to 0.02 Å, which is averaged out in the structure that is given."]}}